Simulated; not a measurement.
{"fragment": "AlH2(N(CH3)2)", "formula": "AlC2H8N", "face": "Al₃Ta(110)", "about": "Part of a network of reactions for the thermal atomic layer deposition of Al3Ta on itself. The slab was cut from the crystal at rev-vdW-DF2's lattice (a = 3.846, c = 8.550 Å), and is 8.1 Å thick, with its lowest 57% of atoms held and Al outermost. In rev-vdW-DF2 it had the lowest surface energy of 23 endings of 9 low-index faces that aren't polar, each in its smallest cell, at chemical potentials midway between those of the film's equilibria with its two neighbouring solids. In rev-vdW-DF2's tests of this slab with Cl, CO and an adatom, a finer k-mesh than the energies' moved an energy of adsorption by up to 0.01 eV (0.7%), a wider cell (where the site was the same) by 0.01 eV (0.6%), and more held layers by 0.04 eV (2.3%), where the percentages are of those energies' mean size.", "method": "Plane-wave PAW DFT. rev-vdW-DF2 made the structures and vibrations, from starts that learned potentials proposed, and r²SCAN+rVV10, optB88-vdW and RPBE are single points on those structures. optB88-vdW is close kin to rev-vdW-DF2, so their agreement shows little, and RPBE has no dispersion, so it binds large fragments too weakly. A star marks what is adsorbed. Each fragment is alone in its cell on a clean face, where a film that grows is crowded and rough. Energies are electronic, with no zero-point energy unless they say so. The slab is Al66Ta18, with its lowest 48 atoms held, in a cell of 1.40 nm² by 25 Å, with a dipole correction. Its k-mesh is 2×2 shifted for structures and 3×3 for energies, which are extrapolated from a Gaussian smearing of 0.2 eV. Each energy had a search for lower electronic states. rev-vdW-DF2's also tested for a magnet, and the other methods have spin only where it found one. Free molecules and solids were relaxed in rev-vdW-DF2 too, in cells and meshes of their own, and each method has one cutoff for them and the slab. Atoms count as bonded within 1.22 times the sum of their covalent radii plus 0.1 Å, and hollows of different stacking aren't told apart. Wavenumbers are with the slab held still, so by the reduced mass the stretch of a bond to one of its atoms is too low, by up to about half where that atom is much the lighter.", "search": "The learned potential PET-MAD relaxed 112 starts, which were made by docking it at random sites. It then tried 64 changes to the lowest. Another learned potential relaxed 144 more starts. DFT relaxed 3 of the proposed structures.", "known_errors": ["Against 9 binding energies of H, O and small molecules on Ru, Rh and Ir, derived from measurements, the mean absolute error was 0.33 eV (29% of the mean size) in rev-vdW-DF2, 0.49 (43%) in r²SCAN+rVV10, 0.33 (29%) in optB88-vdW and 0.29 (25%) in RPBE. In rev-vdW-DF2, all of them were too strong. RPBE's error is mostly that of NH₃ and two alkanes, which it binds too weakly or not at all. In rev-vdW-DF2, 7 differences between them of over 0.2 eV (0.61 on average) were 25% off, and 100% had the right sign. So rev-vdW-DF2 missed our pass mark (0.2 eV and 25%, with differences under 50% off and 85% right in sign). Trends between faces are barely tested. No measured case had a halogen, a precursor or a large ligand, or was on Mo or a compound.", "In all 26 whole reactions that were checked against tabulated enthalpies (of metal halides, carbonyls and RuO₄), all four methods put the way from the gaseous precursor to the film too far uphill, by a mean 1.6 to 1.9 eV a molecule (47% to 57% of the mean size). Their spread doesn't show this error, and how it's shared among the steps is unknown.", "A random 75 early fragments were searched again, about three times as hard and from another seed. In rev-vdW-DF2 that found a state over 0.1 eV lower (3% of a mean formation energy) in 6 of them, by at most 0.8 eV. The larger ones among them had had about 50 to 65 starts on PET-MAD, where later ones have 112."], "first_starts_that_became_something_else_on_PET-MAD": {"AlH(N(CH3)2)* + H*": 19}, "adsorption_energy_eV": {"reaction": "AlH2(N(CH3)2)(g) → AlH2(N(CH3)2)*", "rev-vdW-DF2": -2.46, "r²SCAN+rVV10": -2.74, "optB88-vdW": -2.43, "RPBE": -1.57, "range": "1.17 eV, 51% of their mean size (0.31 eV without RPBE)", "signs": "agree"}, "formation_energy_eV": {"reaction": "Al(solid) + 2 CH4(g) + NH3(g) → AlH2(N(CH3)2)* + 1.5 H2(g)", "rev-vdW-DF2": -0.09, "r²SCAN+rVV10": 0.01, "optB88-vdW": -0.28, "RPBE": 1.2, "range": "1.48 eV, 375% of their mean size (0.29 eV without RPBE)", "signs": "differ, but only by RPBE's"}, "desorption": {"about": "Whole, by detailed balance with an ideal gas, assuming that every collision sticks with no barrier, on 15 sites a nm². It may react sooner. The adsorbate's atoms vibrate harmonically on a rigid slab, with imaginary modes and those under 50 cm⁻¹ raised to that, which understates the entropy of what is loosely bound.", "°C": [200, 300, 400], "rev-vdW-DF2_zero_point_change_on_adsorbing_eV": 0.06, "free_energy_of_adsorption_at_10_Pa_eV": {"rev-vdW-DF2": [-1.05, -0.76, -0.48], "r²SCAN+rVV10": [-1.33, -1.05, -0.77], "optB88-vdW": [-1.02, -0.74, -0.46], "RPBE": [-0.15, 0.13, 0.41]}, "log10_rate_constant_per_s": {"rev-vdW-DF2": [-7.2, -2.8, 0.3], "r²SCAN+rVV10": [-10.2, -5.3, -1.8], "optB88-vdW": [-6.9, -2.5, 0.5], "RPBE": [2.3, 5.1, 7.0], "range": [12.5, 10.4, 8.8], "range_without_RPBE": [3.3, 2.8, 2.3]}}, "in_rev-vdW-DF2": {"bonded": "Al to 2 Al and 1 Ta; N to 1 Al; H to 1 Al", "bonds_to_the_slab_Å": {"Al1–Al(s)": [2.63, 2.78], "Al1–Ta(s)": [2.84], "N6–Al(s)": [2.0], "H11–Al(s)": [1.73]}, "own_bonds_Å": {"Al1–N6": 1.98, "C2–N6": 1.48, "N6–C7": 1.48, "Al1–H11": 1.78, "Al1–H12": 1.6}, "bader_charge_e": -0.81, "bader_charges_e": {"Al1": 1.65, "C2": 0.3, "N6": -1.5, "C7": 0.29}, "work_function_eV": {"clean": 4.01, "with_it": 3.89}, "d_band_centre_of_the_bonded_atoms_when_clean_eV": 0.47, "largest_move_of_a_slab_atom_Å": 0.16, "wavenumbers_cm-1": "76 105 140 184 197 230 246 272 278 321 422 446 496 581 664 896 1023 1074 1098 1137 1189 1207 1348 1383 1411 1415 1436 1437 1453 1792 2878 2898 2936 2951 2967 3009", "poses_and_their_eV_above_it_on_the_structures_mesh": [["Al to 2 Al and 1 Ta; N to 1 Al; H to 1 Al", 0.0], ["Al to 4 Al and 1 Ta; N to 1 Al; H to 1 Al", 0.0]], "structure_Å": "Al1 0.00 0.00 1.57; C2 -1.13 -2.38 2.95; H3 -0.30 -2.97 2.53; H4 -0.83 -2.03 3.95; H5 -2.00 -3.05 3.06; N6 -1.46 -1.25 2.06; C7 -2.60 -0.51 2.64; H8 -2.87 0.35 2.01; H9 -2.35 -0.14 3.65; H10 -3.49 -1.17 2.73; H11 1.17 -1.33 1.73; H12 0.37 0.93 2.82; Ta(s) -0.20 0.42 -1.23; Al(s) 1.24 -1.75 0.05; Al(s) -1.65 -1.73 0.13"}, "run_times": ["a search for a fragment's poses with the learned potential PET-MAD (96 atoms): 473 s on 16 vCPUs (AMD EPYC).", "relaxations with a learned potential, and not DFT (96 atoms): 28 s on one shared H100.", "rev-vdW-DF2 relaxation of a slab, 4 runs (84 to 96 atoms): 35 to 164 s each on 16 vCPUs (AMD EPYC, Intel Xeon).", "rev-vdW-DF2 single point on a slab, with a search for lower electronic states, 4 runs (84 to 96 atoms): 18 to 328 s each on 16 vCPUs (AMD EPYC, Intel Xeon).", "r²SCAN+rVV10 single point on a slab, with a search for lower electronic states, 2 runs (84 to 96 atoms): 126 to 414 s each on 16 vCPUs (AMD EPYC, Intel Xeon).", "optB88-vdW single point on a slab, with a search for lower electronic states, 2 runs (84 to 96 atoms): 29 to 55 s each on 16 vCPUs (AMD EPYC).", "RPBE single point on a slab, with a search for lower electronic states, 2 runs (84 to 96 atoms): 28 to 80 s each on 16 vCPUs (AMD EPYC, Intel Xeon).", "rev-vdW-DF2 force constants of an adsorbate by finite differences in the DFT code, 2 runs (96 atoms): 472 to 499 s each on 16 vCPUs (AMD EPYC)."]}